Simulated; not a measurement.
{"formula": "Ga4AsP3", "space_group": "P-43m", "property": "point defect", "of": {"defect": "As vacancy"}, "method": {"name": "DD-RSH-CAM supercell at one k-point, with the atoms held where r²SCAN left them after a search in PBEsol, and corrected for its size", "program": "VASP 6.6.1, with our DFT code for the band gap and the permittivities, and pydefect 0.10.1 for the correction", "known_error": "Seven anion vacancies' levels were 0.2 eV from measured ones on average."}, "notes": ["The remaining notes are on the crystal's structure and ground state.", "The gap in r²SCAN is typically 20 to 30% too narrow, by our tests."], "caution": "Some of these results are doubtful; see the notes after them.", "values": {"host_band_gap_eV": 1.96, "stable_charges": [3, 1, -1], "further_charges_may_be_stable": true, "transition_levels": [{"charges": "+3/+1", "above_valence_band_eV": 0.11, "below_conduction_band_eV": 1.85}, {"charges": "+1/-1", "above_valence_band_eV": 0.95, "below_conduction_band_eV": 1.01}]}, "structure": {"cell": {"a": 5.505}, "sites": [["Ga", "4e", 0.2542, 0.2542, 0.2542], ["As", "1a", 0, 0, 0], ["P", "3c", 0, 0.5, 0.5]], "relaxed_in": "r²SCAN", "starting_structure": "an ordered model of a disordered alloy, made by putting other elements into a structure from the Materials Project or the Crystallography Open Database and relaxing it with the learned potential PET-OMat"}, "ground_state": {"method": "r²SCAN", "program": "our DFT code", "energy_above_hull_meV_per_atom": 6, "magnetic_order": "none"}, "notes_on_the_results": {"notes": ["Charges from +3 to −3 were calculated, in a supercell of 48 atoms whose images lie 9.5 Å apart. There, at one mean-value k-point, away from Γ, VASP relaxed 19 defect structures with PBEsol, and then, with r²SCAN, the best at each charge that the defect held. A relaxation stops, often at its first step in the second functional, once it is predicted to gain under 4 meV more in the first or 8 meV in the second, and that gain is counted. One that runs out of steps may have up to 50 meV left. The size correction (after Kumagai and Oba) uses a static permittivity of 11.8.", "VASP then ran DD-RSH-CAM on seven of the defect's structures and on the perfect cell, with the atoms held. Those are the states that were stable in r²SCAN or might become so, and the hybrid hasn't tested any other charge. The valence-band top is the perfect cell's highest level, moved by r²SCAN's step from its k-point to the true top, and the gap of 2.0 eV is DD-RSH-CAM's by our DFT code. DD-RSH-CAM's share of exact exchange falls from 100% at short range to 10% at long range, which is the inverse of the crystal's electronic permittivity, and is half way between at 0.4 Å.", "As the Fermi level rises through the gap, the defect's charge goes from +3 to +1, then −1. (+3/+1) lies 0.11 eV above the valence-band top and 1.85 eV below the conduction-band bottom. It takes more than one electron at once, but there the charge +2 lies 0.07 eV higher, so near that a negative U isn't shown. (+1/−1) lies 0.95 eV above the valence-band top and 1.01 eV below the conduction-band bottom. It takes more than one electron at once (negative U), and there the charge 0 lies 0.12 eV higher.", "Counting from the valence-band top, the study from r²SCAN's energies, in HSE06's gap of 1.9 eV, has (+3/+1) at 0.07 eV; (+1/−1) at 0.86 eV; (−1/−3) at 1.86 eV. That puts (+3/+1) 1.87 eV, (+1/−1) 1.08 eV and (−1/−3) 0.08 eV below HSE06's conduction-band bottom.", "At a charge of +3, its 4 nearest Ga (at first 2.42 Å away) move about 0.4 Å outwards. At a charge of +1, its 4 nearest Ga (at first 2.42 Å away) move by up to 0.3 Å outwards and 0.4 Å inwards. At a charge of −1, its 4 nearest Ga (at first 2.42 Å away) move about 0.4 Å inwards.", "That near the valence-band top, and at so high a charge, (+3/+1) may not lie in the gap at all, given the error of the correction for the cell's size."]}, "run_times": {"this_property": ["Our DFT code, r²SCAN DFPT permittivity and Born charges with their ground state (8 atoms, 5×5×5 k-mesh, 7×7×7 k-mesh for the density and further k-points of its own for the field's response): 62 s on 4 vCPUs (AMD EPYC).", "Our DFT code, RPA@r²SCAN dielectric matrix at one q-point with its ground state (8 atoms, 4 k-points, 696 empty bands, 150 eV screening cutoff): 9 s on 16 vCPUs (AMD EPYC).", "Our DFT code, DD-RSH-CAM single point (8 atoms, 54 k-points): 15 s on 16 vCPUs (AMD EPYC).", "Our DFT code, DD-RSH-CAM's screened stand-in single point with band energies (8 atoms, 54 k-points, bands at 1 k-point): 26 s on 16 vCPUs (AMD EPYC).", "Our DFT code, r²SCAN single point (8 atoms, 54 k-points): 8 s on 4 vCPUs (AMD EPYC).", "Our DFT code, HSE06 single point with band energies (8 atoms, 54 k-points, bands at 1 k-point): 14 s on 16 vCPUs (AMD EPYC).", "Our DFT code, r²SCAN single point with band energies (8 atoms, 108 k-points, bands at 4 k-points): 9 s on 4 vCPUs (AMD EPYC).", "Our DFT code, r²SCAN DFPT Γ-point phonons, permittivity and Born charges with their ground state (8 atoms, 5×5×5 k-mesh, 7×7×7 k-mesh for the density and further k-points of its own for the field's response): 32 s on 16 vCPUs (AMD EPYC).", "pydefect, finite-size charge corrections, 28 runs: 1 to 3 s each on 4 vCPUs, summing to 57 s.", "Its runs, timed or not, include those on the perfect crystal, and the semilocal search for the defect's structures."]}}